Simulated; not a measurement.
{"formula": "Be2SnSiAs4", "space_group": "I-4", "property": "point defect", "of": {"defect": "Si on Be's site", "site": ["Be", "2a", 0, 0, 0]}, "method": {"name": "r²SCAN supercell at one k-point, searched from several starting structures in PBEsol, corrected for its size, and set against HSE06's band edges", "program": "VASP 6.6.1, with our DFT code for the band edges and the permittivity, and pydefect 0.10.1 for the correction"}, "notes": ["Charges from +2 to 0 were calculated, in a supercell of 48 atoms whose images lie 10.2 Å apart. There, at one mean-value k-point, away from Γ, VASP relaxed eleven defect structures with PBEsol, and then, with r²SCAN, the best at each charge that the defect held. A relaxation stops, often at its first step in the second functional, once it is predicted to gain under 4 meV more in the first or 8 meV in the second, and that gain is counted. One that runs out of steps may have up to 50 meV left. The size correction (after Kumagai and Oba) uses a static permittivity of 12.0 to 12.1 by axis. Of two sites it is on the one that is lowest at a charge of +2, by 0.08 eV in PBEsol. Its other charges were started only there, and on another site its levels may differ.", "Only the nearest neighbours are listed, so longer bonds may be left out.", "The remaining notes are on the crystal's structure and ground state.", "With spin–orbit coupling a gap in r²SCAN is usually too narrow, so it needn't be nearer the real one than the gap without."], "caution": "Some of these results are doubtful; see the notes after them.", "values": {"host_band_gap_eV": 1.31, "stable_charges": [2, 1, 0], "further_charges_may_be_stable": true, "transition_levels": [{"charges": "+2/+1", "above_valence_band_eV": 1.2, "below_conduction_band_eV": 0.12, "kind": "shallow donor"}, {"charges": "+1/0", "above_valence_band_eV": 1.29, "below_conduction_band_eV": 0.03, "kind": "shallow donor"}], "formation_energy_with_fermi_level_at_valence_band_top_eV": {"+2": -0.11, "+1": 1.08, "0": 2.37}, "formation_energy_with_fermi_level_in_mid_gap_eV": 1.2, "growth_for_these_energies": {"favours_the_defect": "most", "chemical_potentials_from_elements_at_0_K_eV": {"Si": -0.18, "Be": -0.7}, "in_equilibrium_with": ["the phases into which the crystal would decompose, in its place", "solid BeSiAs₂ from the Materials Project", "solid BeSnAs₂ from the Materials Project", "solid SnAs (structure by analogy)"]}, "opposite_growth": {"chemical_potentials_from_elements_at_0_K_eV": {"Si": -0.47, "Be": -0.1}, "in_equilibrium_with": ["the phases into which the crystal would decompose, in its place", "solid BeSiAs₂ from the Materials Project", "solid Be₃As₂ from our own calculations", "solid BeAs₂ (structure by analogy)"], "adds_to_formation_energy_eV": 0.89}}, "structure": {"cell": {"a": 5.475, "c": 10.974}, "sites": [["Be", "2a", 0, 0, 0], ["Be", "2c", 0, 0.5, 0.25], ["Sn", "2b", 0, 0, 0.5], ["Si", "2d", 0, 0.5, 0.75], ["As", "8g", 0.2164, 0.23, 0.1322]], "relaxed_in": "r²SCAN", "starting_structure": "a calculated one from the Open Quantum Materials Database"}, "ground_state": {"method": "r²SCAN", "program": "our DFT code", "energy_above_hull_meV_per_atom": 14, "magnetic_order": "none"}, "notes_on_the_results": {"notes": ["Aligned by the mean electrostatic potential, HSE06's valence-band top lies 0.21 eV below r²SCAN's, and its conduction-band bottom 0.15 eV above r²SCAN's, whose gap is 0.95 eV with the supercell's settings. These values leave out spin–orbit coupling, which narrows the ground state's gap by 0.10 eV. Unless it is said below, a deep level stays put while those edges move, so its depth changes by that edge's shift.", "The level (+2/+1) is shallow: no deeper state of its electron was found by a search that began in PBEsol, and a hydrogen-like model with a calculated band mass of 0.31 free-electron masses binds it by roughly 0.12 eV. The level (+1/0) is shallow: no deeper state of its electron was found by a search that began in PBEsol, and a hydrogen-like model with a calculated band mass of 0.31 free-electron masses binds it by roughly 0.029 eV.", "At a charge of +2, it has 4 As at 2.36 Å, where Be had 4 As at 2.26 Å.", "These energies put the crystal 14 meV per atom above its competing phases of other formulas, which is within the functional's error, so it is taken as level with them, which narrows the chemical potentials' range or fixes them.", "No run was made at a negative charge, since the search stops where PBEsol shows no level of the defect's own for more electrons, so such a state isn't ruled out.", "With the Fermi level less than 0.06 eV above the valence-band top its energy is below zero, so it would form until it had pushed the Fermi level back.", "The remaining notes are on the crystal's structure and ground state.", "At its size, the gap in r²SCAN is typically 20 to 40% too narrow, by our tests, and can be under half the real one."], "on_the_method": {"known_error": "This sort of defect wasn't checked systematically, but donors' levels deeper than 0.1 eV were 0.4 eV from measured ones on average, and anion vacancies' 0.6 eV; formation energies were 0.5 eV off for Schottky and Frenkel pairs, nearly all in halides, and a like calculation of neutral oxygen vacancies was 0.8 eV off."}}, "run_times": {"this_property": ["Our DFT code, r²SCAN single point (8 atoms, 75 k-points): 7 s on 4 vCPUs (AMD EPYC).", "Our DFT code, HSE06 single point with band energies (8 atoms, 5×5×5 k-mesh, bands at 4 k-points): 92 s on 16 vCPUs (AMD EPYC).", "Our DFT code, r²SCAN single point with band energies (8 atoms, 128 k-points, bands at 4 k-points): 9 s on 4 vCPUs (AMD EPYC).", "Our DFT code, r²SCAN DFPT Γ-point phonons, permittivity and Born charges with their ground state (8 atoms, 128 k-points, 432-point k-mesh for the density and further k-points of its own for the field's response): 82 s on 16 vCPUs (AMD EPYC).", "pydefect, finite-size charge corrections, 7 runs: 2 s each on 4 vCPUs (Intel Xeon), summing to 14 s.", "Its runs, timed or not, include those on the perfect crystal, and any on an element, but not those behind its hull of competing phases."]}}